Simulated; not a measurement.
{"formula": "C13H8Br2O", "space_group": "Ccc2", "property": "Bader charges", "method": {"name": "r²SCAN+rVV10, with Bader's analysis of the density", "program": "our DFT code", "known_error": "In our tests on over 100 crystals, our DFT code's and VASP's mean charges of an element differed by 0.01 e in the median, and by about 0.3 e at most, in perchlorates, where our DFT code's match a calculation with all the electrons."}, "notes": ["Sites are numbered by element in the order of the structure's list, and are given only where an element's atoms differ by 0.05 e or more.", "A Bader charge is not an oxidation state: in a salt it's usually smaller, and in an alloy it also counts how the atoms share the space.", "Our own script averages the atoms' charges, and gives any maximum of the density on a bond between two like atoms of a non-metal or metalloid to those atoms.", "The remaining notes are on the crystal's structure and ground state.", "In a crystal of molecules, the gap in r²SCAN+rVV10 was typically 35 to 45% narrower than by G₀W₀ in our tests."], "values": {"mean_charges_e": {"C": 0.05, "H": 0.09, "O": -1.18, "Br": -0.07}, "charges_of_unlike_sites_e": {"C1": 1.0, "C2": 0.01, "C3": -0.02, "C4": -0.03, "C5": 0.01, "C6": -0.13, "C7": -0.04}, "mean_basin_volumes_Å3": {"C": 10.4, "H": 5.9, "O": 17.2, "Br": 39.3}}, "structure": {"cell": {"a": 7.034, "b": 26.557, "c": 5.964}, "sites": [["C", "4c", 0.25, 0.25, 0], ["C", "8d", 0.1663, 0.1486, 0.4367], ["C", "8d", 0.1762, 0.1956, 0.3367], ["C", "8d", 0.1778, 0.3413, 0.0099], ["C", "8d", 0.1859, 0.3885, 0.1079], ["C", "8d", 0.2354, 0.1071, 0.3213], ["C", "8d", 0.2464, 0.2987, 0.1226], ["H", "8d", 0.1049, 0.1444, 0.602], ["H", "8d", 0.1184, 0.3367, 0.8434], ["H", "8d", 0.1199, 0.2276, 0.4266], ["H", "8d", 0.1324, 0.4214, 0.0206], ["O", "4c", 0.25, 0.25, 0.7941], ["Br", "8d", 0.2213, 0.0433, 0.4631]], "relaxed_in": "r²SCAN+rVV10", "starting_structure": "a measured one from the Crystallography Open Database"}, "ground_state": {"method": "r²SCAN+rVV10", "program": "our DFT code", "energy_above_hull_meV_per_atom": 218, "magnetic_order": "none"}, "run_times": {"this_property": ["Our DFT code, r²SCAN+rVV10 single point with Bader charges (48 atoms, 80 k-points): 37 s on 16 vCPUs (Intel Xeon)."]}}